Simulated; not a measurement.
{"formula": "Sr6Sn2N", "space_group": "P-3m1", "property": "band gap and magnetic moments under pressure", "method": {"name": "r²SCAN, from cells of slightly less and more volume with the shape and atoms relaxed, at 0 K", "program": "dft", "known_error": "In our tests of r²SCAN on nine mostly stiff crystals without moments, the gap's dE/d ln V was on average 1.0 eV from the measured one and its dE/dP 7 meV per GPa, though a soft crystal's error per GPa can be many times that, and those tests say nothing of a magnet's slopes."}, "notes": ["The slopes leave out spin–orbit coupling, which can change them.", "The remaining notes are on the crystal's structure and ground state.", "r²SCAN can choose the wrong magnetic order, or give one to a crystal that really has none."], "caution": "Some of these results are doubtful; see the notes after them.", "structure": {"cell": {"a": 7.426, "c": 6.094}, "sites": [["Sr", "6i", 0.1662, 0.8338, 0.2313], ["Sn", "2d", "1/3", "2/3", 0.75], ["N", "1a", 0, 0, 0]], "relaxed_in": "r²SCAN", "starting_structure": "a calculated one from the Alexandria database"}, "values": {"gap_slope_with_pressure_meV_per_GPa": 43.2, "gap_slope_with_log_volume_eV": -1.33, "least_direct_gap_slope_with_log_volume_eV": 0.52, "log_moment_slope_with_log_volume": 0.06, "hydrostatic_bulk_modulus_GPa": 30.8}, "ground_state": {"method": "r²SCAN", "program": "dft", "energy_above_hull_meV_per_atom": 34, "band_gap_eV": 0.3, "band_gap_with_spin_orbit_eV": 0.28, "magnetic_order": "ferromagnetic", "kind_of_order_is_decided_in_this_method": false}, "notes_on_the_results": {"notes": ["With 1% less and more volume (steps of 0.01 in ln V), and the shape and atoms relaxed, in the same magnetic order, the pressure changes by +0.31 and −0.30 GPa, which is a bulk modulus of 30.8 GPa. Each 1% of volume changes a by 0.31% and c by 0.38%.", "The r²SCAN gap changes by +13 meV when squeezed and by −14 meV when stretched, so dE/d ln V is −1.33 eV and dE/dP is 43.2 meV per GPa.", "The least direct gap changes by −5 meV when squeezed and by +5 meV when stretched, so its dE/d ln V is 0.52 eV and its dE/dP is −17.0 meV per GPa.", "The integral of the spin density's size, which is 0.12 μB per atom, changes by −0.06% when squeezed and by +0.06% when stretched, so d ln m/d ln V is 0.06. The net moment doesn't change.", "A slope of under 1 eV in the volume is within the method's error, so even its sign is unsure.", "The remaining notes are on the crystal's structure and ground state.", "The crystal lies 34 meV per atom above another structure of this formula, one from Alexandria in space group Fm-3m.", "The magnetic order is undecided, since a rougher run with opposed spins, which are slight within the atomic spheres, ended near or below parallel spins and wasn't followed up.", "In r²SCAN, a gap as narrow as this crystal's is often half the real one, or less."]}, "run_times": {"this_property": ["r²SCAN relaxation in a fixed cell, 5 runs (9 atoms, 150 k-points, spin-polarised): from 10 s (1 step) to 26 s (4 steps) on 16 vCPUs (Intel Xeon), summing to 93 s.", "r²SCAN single point with band energies, 3 runs (9 atoms, 150 k-points, bands at 37 k-points, spin-polarised): 15 to 19 s each on 16 vCPUs (Intel Xeon), summing to 53 s.", "Together these used 39 vCPU-minutes."]}}